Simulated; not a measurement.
{"series": "Permittivity and gap: rutile TiO₂ with n times 1 Sc for Ti and 1 Ta for Ti, in the lowest arrangement found, stress-free", "what_changes": "the share", "about": "These values are gathered from the members' own records, and the series may have further members that aren't given here. A pair of members is compared in the methods that have both. The methods disagree on it if two put it in opposite orders, each by more than any stated margin, and it's otherwise too close to tell if one is within that margin. Signs are counted likewise. A percentage is null where the mean size is within the margin. Agreement between methods doesn't show that they're right.", "quantities": [{"quantity": "1000 over the mean static permittivity"}, {"quantity": "the permittivity between fields of ±1 MV/cm along the most polarisable axis", "methods_and_checks": [{"for": ["n = 0"], "about": "DFT in VASP at 0 K, in small ordered cells, from structures that the learned potential PET-MAD proposed. Each functional has its own relaxations. Of the checks against measurements that bear on such cells, r²SCAN+rVV10 passed none and missed 1, as the members' records say."}, {"for": ["n = 1 in 16 formula units, Ti₁₄ScTaO₃₂", "n = 1 in 8 formula units, Ti₆ScTaO₁₆", "n = 2 in 8 formula units, Ti₄Sc₂Ta₂O₁₆", "n = 4 in 8 formula units, Sc₄Ta₄O₁₆"], "about": "DFT in VASP at 0 K, in small ordered cells, from structures that the learned potential PET-MAD proposed. Each functional has its own relaxations. Of the checks against measurements that bear on such cells, r²SCAN+rVV10 passed none and missed 1, as the members' records say. A doped cell is one arrangement in one shape of cell, either of which can decide the sign of a change."}], "members": [{"member": "n = 0", "note": "Its own record lists a doubt.", "LDA": 272.0}, {"member": "n = 1 in 16 formula units, Ti₁₄ScTaO₃₂", "note": "Its own record lists a doubt.", "LDA": 189.0}, {"member": "n = 1 in 8 formula units, Ti₆ScTaO₁₆", "note": "As the cell repeats, its added Sc and Ta atoms form endless rows of sites under 4.7 Å apart. The field switches it in r²SCAN+rVV10 and PBEsol. Its own record lists a doubt.", "LDA": 177.0}, {"member": "n = 2 in 8 formula units, Ti₄Sc₂Ta₂O₁₆", "note": "As the cell repeats, its added Sc and Ta atoms form an endless network of sites under 4.7 Å apart. The field switches it in PBEsol. Its own record lists a doubt.", "LDA": 225.0}, {"member": "n = 4 in 8 formula units, Sc₄Ta₄O₁₆", "note": "As the cell repeats, its added Sc and Ta atoms form an endless network of sites under 4.7 Å apart.", "LDA": 35.1}], "agreement": {"margin": 8.2, "all methods": {"on_each_member's_sign": {"agree": 5, "disagree": 0}, "on_each_pair's_order": {"agree": 10, "disagree": 0}}}}, {"quantity": "the gap, in eV", "methods_and_checks": [{"for": ["n = 0"], "about": "DFT in VASP at 0 K, in small ordered cells, from structures that the learned potential PET-MAD proposed. Each functional has its own relaxations, but for the hybrids and any G₀W₀, which are on the r²SCAN+rVV10 structures. Of the checks against measurements that bear on such cells, HSE06 passed 1 and missed none, as the members' records say."}, {"for": ["n = 1 in 16 formula units, Ti₁₄ScTaO₃₂", "n = 1 in 8 formula units, Ti₆ScTaO₁₆", "n = 2 in 8 formula units, Ti₄Sc₂Ta₂O₁₆", "n = 4 in 8 formula units, Sc₄Ta₄O₁₆"], "about": "DFT in VASP at 0 K, in small ordered cells, from structures that the learned potential PET-MAD proposed. Each functional has its own relaxations, but for the hybrids and any G₀W₀, which are on the r²SCAN+rVV10 structures. Of the checks against measurements that bear on such cells, HSE06 passed 1 and missed none, as the members' records say. A doped cell is one arrangement in one shape of cell, either of which can decide the sign of a change."}], "members": [{"member": "n = 0", "note": "Its own record lists a doubt.", "LDA": 1.84, "HSE06": 3.4, "dielectric-dependent hybrid": 3.0, "G₀W₀": 3.56}, {"member": "n = 1 in 16 formula units, Ti₁₄ScTaO₃₂", "note": "Its own record lists a doubt.", "LDA": 1.88, "HSE06": 3.43, "dielectric-dependent hybrid": 3.09}, {"member": "n = 1 in 8 formula units, Ti₆ScTaO₁₆", "note": "As the cell repeats, its added Sc and Ta atoms form endless rows of sites under 4.7 Å apart. Its own record lists a doubt.", "LDA": 1.98, "HSE06": 3.58, "dielectric-dependent hybrid": 3.32}, {"member": "n = 2 in 8 formula units, Ti₄Sc₂Ta₂O₁₆", "note": "As the cell repeats, its added Sc and Ta atoms form an endless network of sites under 4.7 Å apart. Its own record lists a doubt.", "LDA": 2.15, "HSE06": 3.76, "dielectric-dependent hybrid": 3.64}, {"member": "n = 4 in 8 formula units, Sc₄Ta₄O₁₆", "note": "As the cell repeats, its added Sc and Ta atoms form an endless network of sites under 4.7 Å apart.", "LDA": 3.14, "HSE06": 4.77, "dielectric-dependent hybrid": 4.94}], "agreement": {"margin": 0.02, "all methods": {"on_each_member's_sign": {"agree": 5, "disagree": 0}, "on_each_pair's_order": {"agree": 10, "disagree": 0}}}}]}